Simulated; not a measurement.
{"formula": "Mg5RhCu", "space_group": "Cmcm", "property": "optical response and colour of a metal", "method": {"name": "r²SCAN", "program": "dft", "known_error": "In our tests on 21 metals, its reflectance near 633 nm missed the measured one by 4 percentage points in the median, but by 19 to 28 in copper, TiN and AuAl₂, and in an earlier test by 38 in VN."}, "notes": ["The spectrum is that of independent particles, without local fields or spin–orbit coupling. The free electrons' damping isn't calculated, but taken as 0.1 eV. The transitions between bands are smeared by 0.1 eV, and their lifetimes, which would smooth peaks and dips, are left out.", "A reflectance is a flat surface's at normal incidence, and the colour is that of its mirror reflection in daylight. They and ε are means over polarisations. The film is free-standing and has that mean ε, and the sunlight is AM1.5G. The sphere is far smaller than the wavelength, and a value for a range is a mean over photon energy. The dip is the lowest clear local minimum from 390 to 750 nm, and its place is only rough.", "The lowest plasmon is taken as the first energy at which ε₁ rises through zero with an ε₂ under 2, or under 5 if that zero is sharp. The strongest peak of energy loss can lie far higher. Over 8 eV ε₁ often grazes zero, so the plasmon can be many eV wide, and another zero could have counted. Its energy hasn't been tested against measurement."], "caution": "The crystal's structure or ground state is in some doubt; see the notes after the results.", "values": {"unscreened_plasma_energy_of_free_electrons_eV": 5.48, "least_unscreened_plasma_energy_over_polarisations_eV": 4.56, "polarisation_of_plasmon_and_onset": "along a", "lowest_plasmon_eV": 11.56, "interband_onset_eV": null, "reflectance_percent": {"450 nm": 64, "550 nm": 59, "633 nm": 65, "650 nm": 66}, "permittivity_at_633_nm": {"ε1": -9.5, "ε2": 14}, "dip_in_reflectance": {"wavelength_nm": 540, "reflectance_percent": 59}, "interband_ε2": {"0.5 eV": 83, "0.75 eV": 56, "1 eV": 32, "1.25 eV": 25, "1.5 eV": 15, "2 eV": 13, "3 eV": 9.0, "5 eV": 2.8}, "plasmonic_quality_−ε1/ε2_at_633_nm": 0.68, "colour_CIELAB": {"L*": 82, "a*": 4, "b*": -2, "C*": 5}, "sunlight_absorbed_by_an_opaque_piece_percent": 28, "daylight_through_a_10_nm_film_percent": 29, "width_of_hyperbolic_range_eV": 0.0, "absorption_of_a_small_sphere_in_water_um2_per_um3": {"400 to 700 nm": 19, "700 to 1350 nm": 4.0}, "mean_interband_ε2_from_800_to_2500_nm": 39}, "structure": {"cell": {"a": 7.222, "b": 6.115, "c": 11.787}, "sites": [["Mg", "4c", 0, 0.0215, 0.25], ["Mg", "16h", 0.2132, 0.3247, 0.1103], ["Rh", "4a", 0, 0, 0], ["Cu", "4c", 0, 0.5867, 0.25]], "relaxed_in": "r²SCAN", "starting_structure": "a calculated one from the Alexandria database"}, "ground_state": {"method": "r²SCAN", "program": "dft", "energy_above_hull_meV_per_atom": 128, "magnetic_order": "none"}, "notes_on_the_results": {"notes": ["The free electrons' plasma energy is 5.48 eV (6.4 along a, 5.4 along b and 4.6 along c). The plasmon is given for light polarised along a, where the crystal conducts best. With the transitions between bands, the lowest plasmon lies at 11.56 eV, where that polarisation's ε₁ rises through zero and ε₂, with the free electrons' part, is 0.64.", "For light polarised along a, the ε₂ of the transitions between bands is already over 1 at 0.3 eV, the lowest energy that is looked at, so no onset is given. A clear window, in which it stays under 1 just above the plasmon, is looked for only where the plasmon lies under 5 eV.", "The absorption of a small sphere of it in water has no strong, clear peak between 0.5 and 5 eV, but rises to 185 μm² per μm³ by 5 eV. The sphere's plasmon needs ε₁ near −3.5 and a small ε₂.", "The remaining notes are on the crystal's structure and ground state.", "Started from a learned potential's guess instead, DFT relaxes the crystal into another form, with space group P4/mmm and 18.89 Å³ per atom, which is 12 meV per atom lower, and which the energy above the hull doesn't count."]}, "run_times": {"this_property": ["r²SCAN single point with independent-particle optics (14 atoms, 288 k-points, 144-point k-mesh for the optics, 175 bands, k·p interpolation between the k-points): 49 s on 16 vCPUs (Intel Xeon)."]}}